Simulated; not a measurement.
{"case": "Sc in place of Al or Ga at the interface of Al₀.₂₅Ga₀.₇₅N on GaN(0001)", "method": "The results below are calculated by density functional theory, and not measured. Each follows the name of its functional. The learned potential PET-MAD relaxed 98 starting structures. From its lowest and displacements of the best, r²SCAN in our DFT code (PAW, 500 eV, Gaussian smearing of 0.1 eV) relaxed 21 to 0.02 eV/Å on a shifted 4×4 k-mesh, and gave the listed sites' values on 10×10. The cell keeps the clean superlattice's size. HSE06, also in our DFT code, ran on the whole cell at r²SCAN's structures. Its value is its difference from r²SCAN on 4×4, added to r²SCAN's. Taking that on 3×3 instead moves the energies and shifts that are given by up to 0.01 eV. Band edges are the bulk crystal's in the same functional, placed in the cell by the potential at its atoms. For the lower density, only each region's lowest site, and any undistorted rival of a distorted one, were relaxed again by r²SCAN in a wider cell, with spin where they had it and values on 5×5. The meshes leave a change of under about 0.03 eV between the densities unresolved. A site has spin only where a moment is given. Nothing has spin–orbit coupling.", "check_against_measurements": "Eight partition energies, of B, P and As between Si or Ge and SiGe and of Be and Zn at junctions on GaAs and InP, were compared with values worked out from measured concentrations, after scaling to the measured alloy where that differed. r²SCAN had the preferred side right in all eight and missed them by 0.05 eV (root mean square), and HSE06 by 0.07 eV, against 0.12 eV for guessing no preference. Arsenic was tested only against Ge, and the values on Si are means over two ordered alloys, of which that with 25% Ge gave P no preference. No measurement tested the segregation energies to the interface itself, the shifts, the offsets, any interstitial, any other dopant or host, or any other sort of junction.", "numerical_checks": "In 13 cases at such junctions, r²SCAN single points in VASP came within 0.02 eV of our DFT code's for one segregation energy each and any shift, and a finer k-mesh moved those by up to 0.02 eV. A longer search found no lower site for that energy. In eight more, with Li, Na, Cu, Br, Tl, Pb, Sc and Cd, r²SCAN in VASP came within 0.03 eV.", "limits": "This is one ordered interface at 0 K, with one dopant atom in each cell. It has no steps, dislocations, vacancies, clusters or second phases, which can dominate a real sample, and nothing tests whether so much of the dopant would dissolve.", "interface": "Calculated figures here are r²SCAN's, unless another method is named. The cell is a coherent (0001) superlattice of 23 Å of GaN and 23 Å of Al₀.₂₅Ga₀.₇₅N, in the wurtzite structure, at r²SCAN's lattice constant of GaN (a = 3.183 Å). The Al₀.₂₅Ga₀.₇₅N is stretched by 0.7% in the plane. The Al₀.₂₅Ga₀.₇₅N is an ordered stand-in for the random alloy, in which every N has one Al and three Ga neighbours. The two interfaces have opposite polarisation charges, and the doped one, in the cell's middle, has the Al₀.₂₅Ga₀.₇₅N on the Ga-polar face. In the clean cell no carriers screen those charges, so an electron's energy changes by −0.09 eV/nm upwards through the GaN and by +0.09 through the Al₀.₂₅Ga₀.₇₅N. These fields depend on the layers' thicknesses, and a dopant's carriers can screen them. The atoms and the period were relaxed in r²SCAN from the ideal lattice's sites. No intermixed or stepped interface was tried, and there are no dislocations.", "definitions": "The segregation energy is that of the cell with Sc on the lowest site found at the interface, less that with it on the lowest found in one side's interior, both in place of Al or Ga. It is negative where the dopant prefers the interface, which reaches from about 3.8 Å under the boundary to 2.6 Å over it. The boundary is the height at which GaN, below, meets Al₀.₂₅Ga₀.₇₅N. The energies in sites count from that lowest site at the interface. Every cell is neutral and has one dopant, so in an interior too the dopants form a sheet. Its carriers can pass to the other side, 1 to 2 nm away, so that reference isn't a bulk crystal's at a set Fermi level. The shift is the rise that the dopant gives to the bands of Al₀.₂₅Ga₀.₇₅N against those of GaN, from the electrostatic potential at each side's deep atoms, followed along its slope to the boundary. Only one of the cell's two interfaces is doped. An offset is the edge of Al₀.₂₅Ga₀.₇₅N less that of GaN. Sites that replace different atoms are compared at the chemical potentials that the crystals GaN and AlGa₃N₄ set. It wasn't tried in place of N or as an interstitial, where it may lie lower.", "dopant_density_in_1e14_per_cm2": 2.85, "segregation_energy_eV": {"from the interior of GaN": {"r2SCAN": -0.03, "HSE06": -0.03}, "from the interior of Al₀.₂₅Ga₀.₇₅N": {"r2SCAN": 0.03, "HSE06": 0.03}}, "band_offset_shift_eV": {"r2SCAN": 0.0, "HSE06": -0.01}, "lowest_site_at_the_interface": {"relaxed_in": "r2SCAN", "place": "the second atomic layer of Al₀.₂₅Ga₀.₇₅N", "sort": "in place of Ga", "height_over_the_boundary_A": 1.6, "neighbours": "4 N at 2.03 to 2.08 Å", "replaces_atom": 77}, "partition_energy_eV": {"inside Al₀.₂₅Ga₀.₇₅N less inside GaN": {"r2SCAN": -0.06, "HSE06": -0.06}}, "band_offsets_eV": {"r2SCAN": {"clean": {"valence": -0.21, "conduction": 0.32}, "doped": {"valence": -0.21, "conduction": 0.32}}, "HSE06": {"clean": {"valence": -0.21, "conduction": 0.3}, "doped": {"valence": -0.22, "conduction": 0.29}}}, "at_a_lower_density_in_r2SCAN": {"dopant_density_in_1e14_per_cm2": 0.95, "segregation_energy_eV": {"from the interior of GaN": -0.05, "from the interior of Al₀.₂₅Ga₀.₇₅N": 0.03}, "band_offset_shift_eV": 0.0, "neighbours_at_the_interface": "4 N at 2.05 to 2.08 Å"}, "sites": [{"relaxed_in": "r2SCAN", "place": "the interior of GaN", "sort": "in place of Ga", "height_over_the_boundary_A": -11.3, "neighbours": "4 N at 2.03 to 2.07 Å", "replaces_atom": 37, "counts_as_the_interface": false, "energy_eV": {"r2SCAN": 0.03, "HSE06": 0.03}}, {"relaxed_in": "r2SCAN", "place": "the fifth atomic layer of GaN", "sort": "in place of Ga", "height_over_the_boundary_A": -6.2, "neighbours": "4 N at 2.03 to 2.07 Å", "replaces_atom": 53, "counts_as_the_interface": false, "energy_eV": {"r2SCAN": 0.03}}, {"relaxed_in": "r2SCAN", "place": "the third atomic layer of GaN", "sort": "in place of Ga", "height_over_the_boundary_A": -3.6, "neighbours": "4 N at 2.03 to 2.07 Å", "replaces_atom": 61, "counts_as_the_interface": true, "energy_eV": {"r2SCAN": 0.03}, "band_offset_shift_eV": {"r2SCAN": -0.01}}, {"relaxed_in": "r2SCAN", "place": "the first atomic layer of GaN", "sort": "in place of Ga", "height_over_the_boundary_A": -1.0, "neighbours": "4 N at 2.03 to 2.07 Å", "replaces_atom": 71, "counts_as_the_interface": true, "energy_eV": {"r2SCAN": 0.06}, "band_offset_shift_eV": {"r2SCAN": -0.01}}, {"relaxed_in": "r2SCAN", "place": "the first atomic layer of GaN", "sort": "in place of Ga", "height_over_the_boundary_A": -1.0, "neighbours": "4 N at 2.03 to 2.08 Å", "replaces_atom": 69, "counts_as_the_interface": true, "energy_eV": {"r2SCAN": 0.03, "HSE06": 0.03}, "band_offset_shift_eV": {"r2SCAN": -0.01, "HSE06": -0.03}}, {"relaxed_in": "r2SCAN", "place": "the second atomic layer of Al₀.₂₅Ga₀.₇₅N", "sort": "in place of Ga", "height_over_the_boundary_A": 1.6, "neighbours": "4 N at 2.03 to 2.08 Å", "replaces_atom": 77, "counts_as_the_interface": true, "energy_eV": {"r2SCAN": 0.0, "HSE06": 0.0}, "band_offset_shift_eV": {"r2SCAN": 0.0, "HSE06": -0.01}}, {"relaxed_in": "r2SCAN", "place": "the interior of Al₀.₂₅Ga₀.₇₅N", "sort": "in place of Ga", "height_over_the_boundary_A": 11.8, "neighbours": "4 N at 2.04 to 2.08 Å", "replaces_atom": 109, "counts_as_the_interface": false, "energy_eV": {"r2SCAN": -0.03, "HSE06": -0.03}}, {"relaxed_in": "r2SCAN", "place": "the interior of Al₀.₂₅Ga₀.₇₅N", "sort": "in place of Al", "height_over_the_boundary_A": 11.9, "neighbours": "4 N at 2.03 to 2.06 Å", "replaces_atom": 111, "counts_as_the_interface": false, "energy_eV": {"r2SCAN": 0.09}}], "change_in_an_electrons_potential_energy": {"about": "In r²SCAN, with the dopant on that lowest site: the median over the other atoms in slices of 4 Å, against the deep atoms of GaN.", "height_over_the_boundary_A": [-22, -18, -14, -10, -6, -2, 2, 6, 10, 14, 18, 22], "eV": [0.0, 0.0, 0.0, 0.0, 0.0, 0.01, -0.03, 0.0, 0.01, 0.01, 0.01, 0.01]}, "structures": {"about": "Cartesian positions in Å, both relaxed in r²SCAN. The doped one has the lowest site at the interface, and began from PET-MAD's relaxed structure. Atoms count from 1.", "cell": [[6.3656, 0.0, 0.0], [-3.1828, 5.5127, 0.0], [0.0, 0.0, 46.383]], "boundary_z": 23.05, "clean": ["N -0.001 1.840 0.713", "N -1.591 4.593 0.712", "N 3.182 1.838 0.668", "N 1.589 4.593 0.713", "Ga 1.595 0.922 1.338", "Ga 4.768 0.922 1.338", "Ga -0.001 3.675 1.350", "Ga 3.181 3.670 1.338", "N 1.592 0.920 3.293", "N 4.771 0.920 3.293", "N -0.001 3.675 3.301", "N 3.181 3.673 3.293", "Ga -0.001 1.837 3.931", "Ga -1.594 4.595 3.931", "Ga 3.181 1.838 3.934", "Ga 1.591 4.595 3.931", "N -0.001 1.837 5.886", "N -1.593 4.594 5.886", "N 3.181 1.838 5.888", "N 1.591 4.594 5.886", "Ga 1.590 0.919 6.523", "Ga 4.773 0.919 6.524", "Ga -0.001 3.675 6.521", "Ga 3.181 3.676 6.523", "N 1.590 0.919 8.478", "N 4.773 0.919 8.478", "N -0.002 3.675 8.477", "N 3.181 3.675 8.478", "Ga -0.001 1.838 9.114", "Ga -1.593 4.594 9.114", "Ga 3.181 1.838 9.114", "Ga 1.590 4.594 9.114", "N -0.001 1.838 11.069", "N -1.593 4.594 11.069", "N 3.182 1.838 11.069", "N 1.590 4.594 11.069", "Ga 1.590 0.919 11.705", "Ga 4.773 0.919 11.706", "Ga -0.002 3.675 11.706", "Ga 3.181 3.675 11.705", "N 1.590 0.919 13.660", "N 4.773 0.919 13.660", "N -0.001 3.676 13.660", "N 3.181 3.676 13.660", "Ga -0.001 1.838 14.297", "Ga -1.593 4.594 14.297", "Ga 3.182 1.838 14.297", "Ga 1.590 4.594 14.297", "N -0.001 1.838 16.252", "N -1.592 4.594 16.251", "N 3.181 1.838 16.251", "N 1.590 4.594 16.252", "Ga 1.590 0.919 16.888", "Ga 4.773 0.919 16.888", "Ga -0.001 3.676 16.890", "Ga 3.181 3.676 16.888", "N 1.590 0.919 18.842", "N 4.773 0.919 18.842", "N -0.001 3.676 18.845", "N 3.181 3.676 18.842", "Ga -0.001 1.837 19.480", "Ga -1.594 4.595 19.480", "Ga 3.181 1.838 19.478", "Ga 1.591 4.595 19.480", "N -0.001 1.835 21.436", "N -1.595 4.596 21.436", "N 3.181 1.838 21.430", "N 1.593 4.596 21.436", "Ga 1.592 0.920 22.075", "Ga 4.771 0.920 22.074", "Ga -0.001 3.675 22.064", "Ga 3.182 3.674 22.075", "N 1.621 0.937 24.034", "N 4.742 0.937 24.034", "N -0.001 3.675 24.010", "N 3.182 3.640 24.034", "Ga -0.001 1.838 24.651", "Ga -1.592 4.594 24.651", "Al 3.182 1.838 24.638", "Ga 1.590 4.594 24.651", "N 0.000 1.873 26.607", "N -1.561 4.576 26.607", "N 3.182 1.838 26.532", "N 1.560 4.576 26.607", "Ga 1.597 0.923 27.211", "Ga 4.767 0.923 27.212", "Al 0.000 3.675 27.207", "Ga 3.182 3.668 27.211", "N 1.624 0.938 29.168", "N 4.741 0.938 29.168", "N 0.000 3.675 29.098", "N 3.182 3.637 29.168", "Ga 0.000 1.844 29.773", "Ga -1.586 4.591 29.772", "Al 3.183 1.838 29.773", "Ga 1.586 4.591 29.773", "N 0.000 1.875 31.730", "N -1.559 4.575 31.729", "N 3.183 1.838 31.663", "N 1.559 4.575 31.730", "Ga 1.597 0.922 32.336", "Ga 4.769 0.922 32.336", "Al 0.000 3.675 32.334", "Ga 3.183 3.669 32.336", "N 1.624 0.938 34.292", "N 4.742 0.938 34.292", "N 0.000 3.675 34.224", "N 3.183 3.638 34.292", "Ga 0.000 1.844 34.898", "Ga -1.586 4.591 34.898", "Al 3.183 1.838 34.897", "Ga 1.586 4.591 34.898", "N 0.000 1.876 36.855", "N -1.559 4.575 36.855", "N 3.183 1.838 36.787", "N 1.559 4.575 36.855", "Ga 1.596 0.922 37.460", "Ga 4.769 0.922 37.460", "Al 0.000 3.675 37.459", "Ga 3.182 3.669 37.460", "N 1.623 0.938 39.417", "N 4.742 0.938 39.417", "N 0.000 3.676 39.350", "N 3.182 3.638 39.417", "Ga 0.000 1.844 40.023", "Ga -1.586 4.591 40.023", "Al 3.182 1.838 40.020", "Ga 1.586 4.591 40.023", "N -0.001 1.876 41.980", "N -1.559 4.575 41.980", "N 3.182 1.838 41.909", "N 1.558 4.575 41.980", "Ga 1.597 0.923 42.584", "Ga 4.767 0.923 42.584", "Al -0.001 3.675 42.585", "Ga 3.182 3.668 42.584", "N 1.625 0.939 44.540", "N 4.738 0.939 44.540", "N -0.001 3.675 44.478", "N 3.182 3.635 44.540", "Ga -0.001 1.842 45.144", "Ga -1.589 4.592 45.143", "Al 3.182 1.838 45.152", "Ga 1.587 4.592 45.144"], "doped": ["N 0.000 1.841 0.715", "N -1.589 4.595 0.715", "N 3.183 1.839 0.670", "N 1.590 4.595 0.715", "Ga 1.597 0.923 1.338", "Ga 4.769 0.923 1.338", "Ga 0.000 3.677 1.350", "Ga 3.183 3.671 1.338", "N 1.594 0.920 3.292", "N 4.773 0.920 3.292", "N 0.000 3.676 3.299", "N 3.183 3.673 3.292", "Ga 0.000 1.837 3.927", "Ga -1.592 4.595 3.927", "Ga 3.183 1.838 3.931", "Ga 1.593 4.595 3.927", "N 0.000 1.836 5.881", "N -1.592 4.593 5.881", "N 3.183 1.837 5.883", "N 1.592 4.593 5.881", "Ga 1.591 0.918 6.516", "Ga 4.775 0.918 6.516", "Ga 0.000 3.674 6.514", "Ga 3.183 3.675 6.516", "N 1.592 0.917 8.469", "N 4.774 0.917 8.469", "N 0.000 3.673 8.468", "N 3.183 3.673 8.469", "Ga 0.000 1.836 9.103", "Ga -1.591 4.592 9.103", "Ga 3.183 1.836 9.104", "Ga 1.592 4.592 9.103", "N 0.000 1.835 11.056", "N -1.591 4.591 11.056", "N 3.183 1.835 11.057", "N 1.592 4.591 11.056", "Ga 1.591 0.916 11.691", "Ga 4.774 0.916 11.691", "Ga 0.000 3.672 11.691", "Ga 3.183 3.672 11.692", "N 1.591 0.915 13.644", "N 4.774 0.915 13.644", "N 0.000 3.671 13.643", "N 3.183 3.672 13.645", "Ga 0.000 1.834 14.278", "Ga -1.591 4.591 14.279", "Ga 3.183 1.833 14.279", "Ga 1.591 4.590 14.279", "N 0.000 1.833 16.231", "N -1.590 4.590 16.232", "N 3.183 1.832 16.232", "N 1.590 4.590 16.232", "Ga 1.590 0.915 16.867", "Ga 4.775 0.915 16.867", "Ga 0.000 3.669 16.869", "Ga 3.183 3.671 16.861", "N 1.589 0.915 18.821", "N 4.776 0.915 18.821", "N 0.000 3.667 18.824", "N 3.183 3.670 18.810", "Ga 0.000 1.830 19.469", "Ga -1.596 4.588 19.450", "Ga 3.183 1.836 19.447", "Ga 1.595 4.588 19.449", "N 0.000 1.828 21.436", "N -1.600 4.586 21.399", "N 3.183 1.840 21.394", "N 1.599 4.586 21.399", "Ga 1.611 0.904 22.042", "Ga 4.754 0.903 22.041", "Ga -0.001 3.689 22.028", "Ga 3.182 3.668 22.058", "N 1.688 0.893 23.984", "N 4.676 0.892 23.984", "N -0.001 3.743 23.961", "N 3.182 3.633 24.027", "Sc 0.000 1.830 24.637", "Ga -1.583 4.594 24.644", "Al 3.183 1.818 24.624", "Ga 1.582 4.594 24.644", "N -0.001 1.885 26.712", "N -1.559 4.582 26.613", "N 3.182 1.840 26.532", "N 1.559 4.582 26.613", "Ga 1.604 0.926 27.247", "Ga 4.760 0.926 27.247", "Al 0.000 3.690 27.250", "Ga 3.183 3.672 27.219", "N 1.630 0.945 29.200", "N 4.736 0.945 29.200", "N 0.000 3.698 29.136", "N 3.183 3.646 29.182", "Ga 0.000 1.857 29.785", "Ga -1.589 4.601 29.803", "Al 3.183 1.849 29.802", "Ga 1.589 4.601 29.803", "N 0.000 1.885 31.746", "N -1.560 4.585 31.756", "N 3.183 1.850 31.689", "N 1.562 4.585 31.757", "Ga 1.596 0.933 32.356", "Ga 4.771 0.933 32.356", "Al 0.001 3.684 32.354", "Ga 3.183 3.679 32.363", "N 1.624 0.947 34.312", "N 4.743 0.947 34.312", "N 0.001 3.684 34.244", "N 3.183 3.646 34.316", "Ga 0.001 1.853 34.916", "Ga -1.585 4.600 34.916", "Al 3.184 1.846 34.915", "Ga 1.586 4.600 34.916", "N 0.001 1.883 36.871", "N -1.558 4.582 36.871", "N 3.183 1.844 36.804", "N 1.559 4.583 36.871", "Ga 1.597 0.929 37.475", "Ga 4.770 0.929 37.475", "Al 0.001 3.682 37.474", "Ga 3.183 3.676 37.474", "N 1.624 0.943 39.430", "N 4.743 0.943 39.430", "N 0.001 3.681 39.363", "N 3.183 3.643 39.430", "Ga 0.001 1.849 40.034", "Ga -1.585 4.596 40.034", "Al 3.183 1.843 40.031", "Ga 1.587 4.596 40.034", "N 0.001 1.879 41.990", "N -1.558 4.579 41.989", "N 3.183 1.842 41.919", "N 1.559 4.579 41.989", "Ga 1.599 0.927 42.592", "Ga 4.768 0.927 42.592", "Al 0.001 3.679 42.592", "Ga 3.183 3.672 42.592", "N 1.627 0.942 44.546", "N 4.740 0.942 44.546", "N 0.001 3.678 44.483", "N 3.183 3.638 44.546", "Ga 0.001 1.845 45.147", "Ga -1.587 4.595 45.147", "Al 3.183 1.840 45.156", "Ga 1.588 4.595 45.147"]}, "run_times": ["r²SCAN relaxation in our DFT code, 22 runs (144 atoms): 77 to 325 s each on 16 vCPUs (AMD EPYC, Intel Xeon).", "search of the dopant's sites with the learned potential PET-MAD (144 atoms): 150 s on 16 vCPUs (Intel Xeon).", "r²SCAN single point in our DFT code, 20 runs (4 to 144 atoms): 7 to 656 s each on 16 vCPUs (AMD EPYC, Intel Xeon).", "r²SCAN single point in our DFT code (144 atoms): 270 s on 32 vCPUs (AMD EPYC).", "run in our DFT code that needed a larger machine (144 atoms): 211 s on 16 vCPUs (AMD EPYC).", "HSE06 single point in our DFT code (144 atoms): 93 s on 60 vCPUs (AMD EPYC).", "HSE06 single point in our DFT code, 8 runs (144 atoms): 86 to 184 s each on 32 vCPUs (AMD EPYC).", "HSE06 single point in our DFT code (144 atoms): 199 s on 16 vCPUs (AMD EPYC).", "r²SCAN relaxation in our DFT code, 4 runs (432 atoms): 251 to 658 s each on 32 vCPUs (AMD EPYC).", "r²SCAN single point in our DFT code, 4 runs (432 atoms): 555 to 679 s each on 60 vCPUs (Intel Xeon).", "r²SCAN band edges of a bulk crystal in our DFT code, 4 runs (4 to 16 atoms): 6 to 23 s each on 16 vCPUs (AMD EPYC).", "HSE06 band edges of a bulk crystal in our DFT code, 2 runs (4 to 16 atoms): 10 to 40 s each on 16 vCPUs (AMD EPYC)."]}